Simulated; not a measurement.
{"formula": "TiMo2AlC2", "space_group": "P6_3/mmc", "property": "surface energy and work function", "of": {"face": "(0 0 0 1)", "terminations": ["Al, with Mo at 2.18 Å beneath it as cut", "Mo, with C at 1.22 Å beneath it as cut"]}, "method": {"name": "r²SCAN on a slab", "program": "dft", "known_error": "In our r²SCAN tests, work functions were 0.2 eV too low on average and up to 0.7 (37 faces of 16 crystals), and five elements' mean surface energies within 21% of measurement; compounds' are untested."}, "notes": ["The surface stress is rough: in our test on one face of a metal, it went from 0.8 to 1.9 N/m with the mesh and the thickness.", "The cut breaks 38.8 Mo–Al (2.78 Å) bonds per nm², for the two new faces together.", "The slab's two sides differ, so its energy and stress are their means, and any pair of numbers is in the order of the terminations.", "The slab is bare and stoichiometric. A learned potential (PET-OMat) chose its cut and starting positions, from which r²SCAN relaxed it, with its middle held. A reconstruction may have been missed, and no other thickness was tried."], "structure": {"cell": {"a": 2.988, "c": 18.74}, "sites": [["Ti", "2a", 0, 0, 0], ["Mo", "4f", "1/3", "2/3", 0.1336], ["Al", "2b", 0, 0, 0.25], ["C", "4f", "1/3", "2/3", 0.5684]], "relaxed_in": "r²SCAN", "starting_structure": "a calculated one from the Open Quantum Materials Database", "slab": {"atoms": 12, "thickness_A": 18.7, "surface_cell": {"a": 2.99, "b": 2.99, "gamma": 120.0}}}, "values": {"mean_surface_energy_J_per_m2": 2.44, "work_function_eV": [4.33, 4.71], "mean_tensile_surface_stress_averaged_over_directions_N_per_m": 2.9, "outer_atoms_move_out_from_slab_middle_A": [{"Al": -0.02}, {"Mo": -0.02}]}, "ground_state": {"method": "r²SCAN", "program": "dft", "energy_above_hull_meV_per_atom": 5, "magnetic_order": "none"}, "run_times": {"this_property": ["The learned potential PET-OMat, first guess at the structure, which DFT may not use (12 atoms): 9 s on 4 vCPUs (Intel Xeon).", "The learned potential PET-OMat, screening and relaxations of candidate slabs, 4 runs: from 30 s (at most 112 atoms, 1 face) to 3.1 min (at most 112 atoms, 13 faces) on 16 vCPUs, summing to 6.0 min.", "r²SCAN relaxation in a fixed cell, 3 runs (cell with vacuum, 5 steps): from 9 s (12 atoms, 169 k-points) to 76 s (48 atoms, 26 k-points) on 16 vCPUs (AMD EPYC), summing to 2.3 min.", "r²SCAN single point, 2 runs (48 atoms, 57 k-points, cell with vacuum): 49 to 82 s each on 16 vCPUs (AMD EPYC).", "r²SCAN single point (12 atoms, 361 k-points, cell with vacuum): 23 s on 4 vCPUs (AMD EPYC).", "r²SCAN single point, 3 runs (12 atoms): from 21 s (1,444 k-points) to 3.2 min (1,482 k-points) on 4 vCPUs (Intel Xeon), summing to 5.8 min.", "Together these used 3.2 vCPU-hours.", "These runs were for 3 cuts of its faces together."]}}